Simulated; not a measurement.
{"title": "Sb(CH₃)₃(g) → Sb(CH₃)₂* + CH₃*, at whichever two nearby dimer atoms give the lowest path (bare Si and bare Si) on Si(001)-2×1", "sort": "dissociative adsorption", "process": "epitaxy on Si from the vapour, or its doping, pretreatment or contamination", "equation": "Sb(CH₃)₃(g) → Sb(CH₃)₂* + CH₃*", "surface": "Si(001)-2×1: rows of dimers, eight to a cell. It is clean. The site is whichever two nearby dimer atoms give the lowest path (Si and Si), which are bare. In the equation, * marks a group on the surface.", "molecules": ["trimethylantimony"], "series": [{"series": "dissociative adsorption, as the reaction changes (crystal: Si; face: (001)-2×1; cover of the other sites: none; at whichever two nearby dimer atoms give the lowest path (bare Si and bare Si))", "what_changes": "the reaction", "here": "Sb(CH₃)₃(g) → Sb(CH₃)₂* + CH₃*"}, {"series": "dissociative adsorption, as the crystal changes (reaction: Sb(CH₃)₃(g) → Sb(CH₃)₂* + CH₃*; face: (001)-2×1; cover of the other sites: none; site: whichever two nearby dimer atoms give the lowest path)", "what_changes": "the crystal", "here": "Si, at whichever two nearby dimer atoms give the lowest path (bare Si and bare Si)"}], "method": {"slab": "The slab has 7 atomic layers, and was built at the bulk's r²SCAN+rVV10 lattice constants. Its lowest two layers are held, as is the underside's ending of H. The top's reconstruction and cover were chosen, and weren't tested against others. For this record DFT relaxed all but the 64 held atoms of the slab's 144 (Si₁₁₂H₃₂), in a periodic cell of 15.37 by 15.37 Å at 90° (2.36 nm²) that is 27.5 Å high. Any DFT that went into making the slab beforehand, as for its lattice constants, was done in our DFT code, another plane-wave PAW code.", "dft": "Plane-wave PAW DFT in VASP 6.6.1, with a cutoff of 500 eV, the single k-point (0.25, 0.25), Gaussian smearing of 0.02 eV and a dipole correction. Each gas is one molecule in a box, at the same cutoff. The PAW datasets are VASP's C_GW_new, H_GW, Sb_GW and Si, whose projectors are applied in real space on slabs. Structures were converged on r²SCAN+rVV10's own forces, to 0.03 eV/Å unless a doubt says otherwise, by our optimiser, in which a learned potential only chooses the next point. Each energy is then a single point from a fresh start, with its total moment held at a whole number. Where a closed shell on a slab had orbitals that polarise easily, or a narrow gap, a start with opposed moments was tried too, and a triplet if that won, if the gap was narrow or, in r²SCAN+rVV10, if one atom had filled and empty levels close together. A molecule with a small gap was tried at other total moments. Other methods began from r²SCAN+rVV10's moments, and on a slab kept an open shell's total. The lowest state is given, and that search can miss a lower one. The values in HSE06-D3(BJ), rev-vdW-DF2 and RPBE are such single points on r²SCAN+rVV10's structures, and not those methods' own minima or saddles. RPBE has no dispersion term, so can put a state that dispersion binds, as it does a large adsorbed molecule, far too high. Short launches in RPBE start each run, seed its spins, and print the charges of r²SCAN+rVV10's orbitals, which they then hold still. Their energies and forces, of which VASP can warn, aren't used.", "search": "Paths were searched with the potential PET-MAD (PET-MAD-S 1.6, learned from r²SCAN without spin), with D3(BJ) added. From 10 choices of reacting atoms it relaxed 112 poses with the bonds half made, tried to climb from 18 of them to saddles, and drove the bonds from 10 other starts, and found 10 paths, repeats included. The choices were of these sorts: the two halves go to the two atoms of one dimer; the two halves go to neighbouring atoms of two dimers in one row; the two halves go to facing atoms of two dimer rows; the two halves go to opposite ends of two neighbouring dimers. 3 of the lowest paths were then tried in DFT. The record gives one that runs downhill from the gas if there is one, and otherwise the lowest, preferring those without side reactions. Each saddle has a negative curvature in DFT, and was followed down on both sides. A lower path, or another reaction altogether, may exist. Any barrier between the gas and the path's start wasn't searched for in DFT.", "zero_point_terms": "They are harmonic, from the vibrations of 15 atoms at and around the reacting bonds, with all the others held. Each is for r²SCAN+rVV10's own states, and needn't suit a method whose value is between others. None is given for a value whose free molecule isn't wholly among those atoms. DFT's are from central differences of 0.03 Å, which soften the turning of an X–H, so that a free H₂'s or HF's reads up to about 200i cm⁻¹. "}, "known_errors": ["This sort of step missed our check against measurements. Against 3 measured activation energies of hydrides' and HCl's sticking on Si(001) and Ge(001), with zero-point terms added and the lowest of our mechanisms for each, r²SCAN+rVV10 was off by 0.33 eV on average (98% of their mean size), and too low in each. On the same structures the error was 0.26 eV (77%) in HSE06-D3(BJ), 0.21 eV (62%) in rev-vdW-DF2, 0.19 eV (57%) in RPBE. An apparent activation energy of sticking is only a rough measure of the saddle's energy from the gas. These checks, and any counts of repeated searches, are from calculations in our DFT code, another code. On our DFT code's structures for 81 cases, VASP's barriers and energies differed from that code's by a mean 0.016 eV in r²SCAN+rVV10 (1.4% of their mean size), by 0.009 eV or less in HSE06-D3(BJ) and RPBE (under 1%), and by 0.031 eV in rev-vdW-DF2 (3%). In the 38 quickest of 64 cases that were repeated whole, r²SCAN+rVV10's values differed by a median 0.013 eV (1%). But three of those searches ended with another path or site, and had values up to fourfold, or 1.5 eV, apart.", "In 94 random steps of this kind, a second search with two to four times the tries found a path more than 0.1 eV lower, or one with no barrier, in 6, where barriers averaged 1.0 eV. Six slower ones hadn't ended, and neither search can find a mechanism that wasn't among its routes.", "In our DFT code, a finer k-mesh moved barriers and reaction energies by under 0.01 eV on average (under 1%), and by 0.17 eV at most.", "Energies are electronic ones, extrapolated to no smearing, with no zero-point, thermal or entropy terms and no spin–orbit coupling. They hold for this slab and coverage, and the slab's size wasn't varied for this case."], "doubts": ["Some of these results are doubtful; see the notes after them."], "reacting_bonds": {"site_and_mechanism": "the two halves go to facing atoms of two dimer rows", "bonds_to_form": ["Sb145–Si11", "C146–Si10"], "bonds_to_break": ["Sb145–C146"]}, "outcome": "One saddle was found on the path.", "values": [{"quantity": "barrier", "definition": "The energy of the saddle less that of the path's start.", "eV": {"r²SCAN+rVV10": 1.02, "HSE06-D3(BJ)": 1.18, "rev-vdW-DF2": 0.89, "RPBE": 1.09}, "agreement": "The slab's 3 methods with dispersion span 0.29 eV, or 28% of r²SCAN+rVV10's value.", "zero_point_term_to_add_eV": {"r²SCAN+rVV10": -0.05}}, {"quantity": "saddle's energy from the gas", "definition": "The energy of the saddle less that of the reactants apart. It's negative where the saddle lies below the gas's level.", "eV": {"r²SCAN+rVV10": -0.69, "HSE06-D3(BJ)": -0.81, "rev-vdW-DF2": -0.65, "RPBE": 0.34}, "agreement": "The slab's 3 methods with dispersion agree on the sign, and span 0.16 eV, or 23% of r²SCAN+rVV10's value. RPBE, without dispersion, has the opposite sign to r²SCAN+rVV10."}, {"quantity": "reverse barrier", "definition": "The energy of the saddle less that of the path's end.", "eV": {"r²SCAN+rVV10": 2.06, "HSE06-D3(BJ)": 2.09, "rev-vdW-DF2": 1.66, "RPBE": 1.85}, "agreement": "The slab's 3 methods with dispersion span 0.43 eV, or 21% of r²SCAN+rVV10's value.", "zero_point_term_to_add_eV": {"r²SCAN+rVV10": -0.07}}, {"quantity": "adsorption energy", "definition": "The energy of the path's start less that of the reactants apart. It's negative where the gas binds. In that state Si11–Sb145 formed already, though none of the step's bonds has parted. Only places near the reacting sites were searched.", "eV": {"r²SCAN+rVV10": -1.7, "HSE06-D3(BJ)": -1.99, "rev-vdW-DF2": -1.55, "RPBE": -0.76}, "agreement": "The slab's 3 methods with dispersion agree on the sign, and span 0.44 eV, or 26% of r²SCAN+rVV10's value. RPBE, without dispersion, has the same sign as r²SCAN+rVV10."}, {"quantity": "reaction energy", "definition": "The energy of the path's end less that of the reactants apart. It's negative where the step releases energy. The product is the minimum in which this path ends, relaxed again from a start with unpaired spins, and may not be the lowest."}, {"quantity": "reaction energy to the lowest product found", "definition": "The same equation's energy, to the lowest product of a separate search over sites and conformers, which a learned potential proposed and DFT relaxed. No path to that product was calculated. This case's series take this value. Its route or site, before it relaxed: the two halves go to the two atoms of one dimer. In it Si11 is bonded to Si23, Si27, Si12 and Sb145; Si12 is bonded to C146, Si28, Si24 and Si11; Sb145 is bonded to C150, C154 and Si11; C146 is bonded to H149, H148, H147 and Si12.", "eV": {"r²SCAN+rVV10": -3.18, "HSE06-D3(BJ)": -3.37, "rev-vdW-DF2": -2.96, "RPBE": -2.01}, "agreement": "The slab's 3 methods with dispersion agree on the sign, and span 0.41 eV, or 13% of r²SCAN+rVV10's value. RPBE, without dispersion, has the same sign as r²SCAN+rVV10."}], "rate_constants": {"about": "log₁₀ of rates in s⁻¹ over one saddle at one site, by harmonic transition-state theory. Each takes its method's energies, and r²SCAN+rVV10's quantum vibrations of the atoms that the zero-point terms cover, with those under 50 cm⁻¹ raised to that. The spread is that of the methods with dispersion. It isn't the whole error, since tunnelling, other paths, anharmonic motion and the other atoms' entropy are left out. None is given where a barrier is too low for the theory, or from a molecule that the method binds by under 3kT. They haven't been checked against measurements, and aren't rates of growth or etching.", "tables": [{"of": "From the path's start over the saddle. The molecule can desorb instead, so this doesn't rank gases by how readily they react.", "rates": [{"celsius": 400, "log10_per_second": {"r²SCAN+rVV10": 5.3, "HSE06-D3(BJ)": 4.0, "rev-vdW-DF2": 6.2, "RPBE": 4.7}, "spread_in_decades": 2.2}, {"celsius": 600, "log10_per_second": {"r²SCAN+rVV10": 7.0, "HSE06-D3(BJ)": 6.0, "rev-vdW-DF2": 7.7, "RPBE": 6.5}, "spread_in_decades": 1.7}, {"celsius": 800, "log10_per_second": {"r²SCAN+rVV10": 8.1, "HSE06-D3(BJ)": 7.3, "rev-vdW-DF2": 8.6, "RPBE": 7.7}, "spread_in_decades": 1.3}, {"celsius": 1000, "log10_per_second": {"r²SCAN+rVV10": 8.8, "HSE06-D3(BJ)": 8.2, "rev-vdW-DF2": 9.3, "RPBE": 8.5}, "spread_in_decades": 1.1}]}, {"of": "Backwards from the path's end over the saddle.", "rates": [{"celsius": 400, "log10_per_second": {"r²SCAN+rVV10": -1.8, "HSE06-D3(BJ)": -2.1, "rev-vdW-DF2": 1.1, "RPBE": -0.3}, "spread_in_decades": 3.2}, {"celsius": 600, "log10_per_second": {"r²SCAN+rVV10": 1.7, "HSE06-D3(BJ)": 1.5, "rev-vdW-DF2": 3.9, "RPBE": 2.8}, "spread_in_decades": 2.4}, {"celsius": 800, "log10_per_second": {"r²SCAN+rVV10": 3.9, "HSE06-D3(BJ)": 3.7, "rev-vdW-DF2": 5.7, "RPBE": 4.8}, "spread_in_decades": 2.0}, {"celsius": 1000, "log10_per_second": {"r²SCAN+rVV10": 5.4, "HSE06-D3(BJ)": 5.2, "rev-vdW-DF2": 6.9, "RPBE": 6.2}, "spread_in_decades": 1.7}]}]}, "notes": ["HSE06-D3(BJ)'s exact exchange is on VASP's coarser grid (PRECFOCK = Fast). "], "states": {"about": "All of these are r²SCAN+rVV10's, unless a key names another method. An atom's number is its place in the cell, and a bonded neighbour is any atom within about 1.3 times the sum of the covalent radii, which at a saddle can be a mere contact. Energies count from the surface before the step, with any arriving gas far away. An imaginary wavenumber is from DFT's curvature along a direction that the optimiser's model gave, so its size is roughly a lower limit. Stiff vibrations are the harmonic ones above 1300 cm⁻¹, of the atoms around the reacting bonds alone. An atom's moment is that within its Voronoi cell. A slab's gap and edges are those of the whole thin slab at its k-points, surface states and underside included, so they aren't the material's own. Those points omit Γ, so they can overstate even the slab's gap, and serve only to compare states. Where a molecule has no bound empty level, its LUMO is a state of its box. The dipole is the whole cell's, and is positive where its positive end is on top. Bader's charges are left out where their basins were doubtful, and on a slab with covalent bonds between like atoms, where their signs can mislead. Hirshfeld's are on another scale, and are usually several times smaller. ", "in_order": [{"state": "the surface before the step", "is": "a minimum", "bonded_neighbours_Å": {"Si10": "Si22 2.33, Si26 2.33, Si9 2.34", "Si11": "Si12 2.34, Si23 2.39, Si27 2.39"}, "hirshfeld_charges_e": {"Si10": 0.1, "Si11": -0.08}, "gap_eV": {"r²SCAN+rVV10": 0.58, "HSE06-D3(BJ)": 0.94}, "band_edges_from_the_vacuum_eV": {"r²SCAN+rVV10": {"highest_filled": -5.35, "lowest_empty": -4.77}, "HSE06-D3(BJ)": {"highest_filled": -5.5, "lowest_empty": -4.56}}, "dipole_e_Å": -0.33}, {"state": "the arriving gas", "is": "a molecule of SbC₃H₉", "lengths_Å": {"Sb145–C146": 2.17}, "stiff_vibrations_per_cm": [1443, 1452, 3029, 3129, 3131], "bonded_neighbours_Å": {"Sb145": "C150 2.17, C154 2.17, C146 2.17", "C146": "H149 1.09, H147 1.09, H148 1.09, Sb145 2.17"}, "hirshfeld_charges_e": {"Sb145": 0.3, "C146": -0.2}, "homo_lumo_gap_eV": {"r²SCAN+rVV10": 5.34, "HSE06-D3(BJ)": 5.56}}, {"state": "the path's start", "is": "a minimum", "energy_eV": -1.7, "lengths_Å": {"Sb145–Si11": 2.59, "C146–Si10": 3.91, "Sb145–C146": 2.13}, "stiff_vibrations_per_cm": [1424, 1433, 3027, 3128, 3143], "bonded_neighbours_Å": {"Si10": "Si22 2.33, Si26 2.33, Si9 2.34", "Si11": "Si27 2.36, Si23 2.36, Si12 2.43, Sb145 2.59", "Sb145": "C154 2.13, C150 2.13, C146 2.13, Si11 2.59", "C146": "H147 1.09, H149 1.09, H148 1.09, Sb145 2.13"}, "hirshfeld_charges_e": {"Si10": 0.08, "Si11": 0.0, "Sb145": 0.5, "C146": -0.17}, "gap_eV": {"r²SCAN+rVV10": 0.61, "HSE06-D3(BJ)": 0.97}, "dipole_e_Å": 0.59}, {"state": "the saddle", "is": "a saddle", "energy_eV": -0.69, "lengths_Å": {"Sb145–Si11": 2.64, "C146–Si10": 2.1, "Sb145–C146": 2.65}, "angles_deg": {"C146–Sb145–Si11": 104, "Sb145–C146–Si10": 152}, "imaginary_wavenumber_per_cm": 288, "stiff_vibrations_per_cm": [1347, 1382, 2989, 3146, 3176], "bonded_neighbours_Å": {"Si10": "C146 2.10, Si22 2.35, Si26 2.35, Si9 2.49", "Si11": "Si27 2.36, Si23 2.36, Si12 2.42, Sb145 2.64", "Sb145": "C150 2.14, C154 2.14, C146 2.65, Si11 2.64", "C146": "H147 1.09, H148 1.09, H149 1.09, Si10 2.10, Sb145 2.65"}, "hirshfeld_charges_e": {"Si10": 0.1, "Si11": 0.01, "Sb145": 0.52, "C146": -0.17}, "gap_eV": {"r²SCAN+rVV10": 0.38, "HSE06-D3(BJ)": 0.6}, "dipole_e_Å": 0.72}, {"state": "the path's end", "is": "a minimum", "lengths_Å": {"Sb145–Si11": 2.61, "C146–Si10": 1.88, "Sb145–C146": 4.1}, "stiff_vibrations_per_cm": [1428, 1436, 3018, 3103, 3104], "bonded_neighbours_Å": {"Si10": "C146 1.88, Si26 2.37, Si22 2.37, Si9 2.40", "Si11": "Si23 2.37, Si27 2.37, Si12 2.39, Sb145 2.61", "Sb145": "C150 2.17, C154 2.17, Si11 2.61", "C146": "H148 1.09, H149 1.09, H147 1.09, Si10 1.88"}, "hirshfeld_charges_e": {"Si10": 0.11, "Si11": -0.01, "Sb145": 0.26, "C146": -0.21}, "moments_muB": {"cell": 0.0, "Si9": 0.63, "Si12": -0.57}, "gap_eV": {"r²SCAN+rVV10": 0.71, "HSE06-D3(BJ)": 1.05}, "dipole_e_Å": 0.11}]}, "structures": {"about": "Positions in Å of the reacting groups and the atoms that hold them, with the vacuum along +z. The slab is periodic in its plane, so two bonded atoms may be printed a cell apart. The minima and saddles are r²SCAN+rVV10's.", "the path's start": "Si9 0.64 7.69 15.25; Si10 2.85 7.69 14.50; Si11 8.52 7.69 14.80; Si12 10.90 7.69 15.31; Si22 3.74 5.66 13.78; Si23 7.82 5.69 13.76; Si26 3.74 9.72 13.79; Si27 7.81 9.69 13.77; Sb145 7.48 7.53 17.17; C146 5.48 6.80 17.26; H147 5.19 6.69 18.30; H148 4.83 7.51 16.76; H149 5.43 5.83 16.76; C150 7.34 9.34 18.30; H151 6.68 10.03 17.77; H152 6.94 9.09 19.28; H153 8.33 9.79 18.38; C154 8.54 6.24 18.49; H155 8.16 6.39 19.50; H156 8.37 5.21 18.16; H157 9.60 6.47 18.43", "the saddle": "Si9 0.73 7.68 15.37; Si10 3.15 7.68 14.82; Si11 8.53 7.69 14.69; Si12 10.86 7.69 15.33; Si22 3.72 5.70 13.71; Si23 7.79 5.66 13.73; Si26 3.72 9.68 13.72; Si27 7.80 9.72 13.73; Sb145 7.23 7.70 16.98; C146 4.67 7.67 16.27; H147 4.55 8.59 16.83; H148 5.34 7.69 15.40; H149 4.56 6.72 16.79; C150 7.09 9.39 18.29; H151 6.73 10.24 17.72; H152 6.42 9.13 19.11; H153 8.09 9.60 18.66; C154 7.25 6.09 18.39; H155 6.44 6.23 19.10; H156 7.16 5.15 17.85; H157 8.22 6.13 18.89", "the path's end": "Si9 0.79 7.69 14.91; Si10 3.19 7.69 15.02; Si11 8.35 7.68 15.03; Si12 10.74 7.69 14.90; Si22 3.73 5.73 13.81; Si23 7.80 5.72 13.81; Si26 3.73 9.65 13.81; Si27 7.80 9.65 13.81; Sb145 7.74 7.65 17.57; C146 3.70 7.69 16.83; H147 3.32 8.59 17.32; H148 4.79 7.68 16.93; H149 3.30 6.81 17.33; C150 9.09 9.25 18.15; H151 8.67 10.22 17.90; H152 9.22 9.17 19.23; H153 10.05 9.12 17.66; C154 9.19 6.13 18.12; H155 9.32 6.20 19.20; H156 8.82 5.14 17.87; H157 10.14 6.32 17.62"}, "notes_on_the_results": {"doubts": ["A further relaxation, which began with an unpaired electron on each lone dangling bond, lowered the path's end by 0.38 eV in r²SCAN+rVV10, and the values use that form. The way to it wasn't calculated, and any other state with two such bonds may be too high by about as much."]}, "run_times": ["relaxations with the learned potential PET-MAD and D3(BJ) (144 atoms): 48 s on 8 vCPUs (AMD EPYC).", "r²SCAN+rVV10 relaxation in VASP, with the learned potential PET-MAD choosing the steps, 16 runs (144 to 159 atoms): 600 to 5,772 s each on 32 vCPUs (AMD EPYC, Intel Xeon).", "r²SCAN+rVV10 single point in VASP, after a rough start in RPBE, 20 runs (144 to 157 atoms): 917 to 7,915 s each on 32 vCPUs (AMD EPYC, Intel Xeon).", "search for the step's paths with the learned potential PET-MAD and D3(BJ) (157 atoms): 4,368 s on 16 vCPUs (AMD EPYC).", "r²SCAN+rVV10 relaxation of a molecule in VASP, with the learned potential PET-MAD choosing the steps, 2 runs (13 atoms): 214 to 2,487 s each on 8 vCPUs (AMD EPYC, Intel Xeon).", "r²SCAN+rVV10 single point of a molecule in VASP, after a rough start in RPBE (13 atoms): 165 s on 8 vCPUs (AMD EPYC).", "r²SCAN+rVV10 search for saddles and their ends in VASP, with the learned potential PET-MAD choosing the steps, 2 runs (157 atoms): 19,371 to 20,871 s each on 32 vCPUs (AMD EPYC).", "rev-vdW-DF2 single point of a molecule in VASP, after a rough start in RPBE (13 atoms): 68 s on 8 vCPUs (AMD EPYC).", "RPBE single point of a molecule in VASP, after a rough start in RPBE (13 atoms): 42 s on 8 vCPUs (AMD EPYC).", "HSE06-D3(BJ) single point of a molecule in VASP, after a rough start in RPBE (13 atoms): 60 s on 8 vCPUs (AMD EPYC).", "rev-vdW-DF2 single point in VASP, after a rough start in RPBE, 6 runs (144 to 157 atoms): 270 to 2,524 s each on 16 vCPUs (AMD EPYC, Intel Xeon).", "RPBE single point in VASP, after a rough start in RPBE, 6 runs (144 to 157 atoms): 317 to 3,932 s each on 16 vCPUs (AMD EPYC, Intel Xeon).", "HSE06-D3(BJ) single point in VASP, after a rough start in RPBE, 8 runs (144 to 157 atoms): 1,340 to 11,321 s each on 32 vCPUs (AMD EPYC, Intel Xeon).", "rev-vdW-DF2 single point in VASP, after a rough start in RPBE, 2 runs (157 atoms): 506 to 573 s each on 32 vCPUs (AMD EPYC, Intel Xeon).", "RPBE single point in VASP, after a rough start in RPBE, 2 runs (157 atoms): 367 to 486 s each on 32 vCPUs (AMD EPYC).", "r²SCAN+rVV10 force constants by finite differences in VASP, 7 runs (144 to 157 atoms): 10,186 to 30,226 s each on 32 vCPUs (AMD EPYC, Intel Xeon).", "r²SCAN+rVV10 force constants by finite differences in VASP (13 atoms): 1,332 s on 8 vCPUs (AMD EPYC).", "search for the lowest product with the learned potential PET-MAD and D3(BJ) (157 atoms): 546 s on 16 vCPUs (AMD EPYC)."]}